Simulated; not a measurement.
{"formula": "Y3Ir2Si4", "space_group": "C2/m", "property": "plasma frequency and Fermi velocity", "method": {"name": "r²SCAN", "program": "The DFT code and BoltzTraP2 26.3.1", "known_error": "In our tests on 28 metals, its plasma frequencies missed the measured ones by 13% in the median and were mostly too high, most of all in the magnets Fe and FeSn, at 1.7 and 2.6 times the measured."}, "notes": ["BoltzTraP2 interpolated the bands from 907 irreducible k-points. The sums over the Fermi surface are at 300 K, without spin–orbit coupling. The plasma frequency is Drude's, unscreened. All electrons are taken to have one mean free path λ, which isn't calculated. Correlations that make electrons heavier are left out."], "values": {"plasma_frequency_eV": 3.76, "rms_fermi_velocity_1e5_m_per_s": 4.33, "resistivity_times_mean_free_path_1e-16_ohm_m2": 16.6, "lowest_plasma_frequency_eV": 2.22, "highest_plasma_frequency_eV": 5.04, "resistivity_times_mean_free_path_along_best_axis_1e-16_ohm_m2": 9.87, "resistivity_times_mean_free_path_along_worst_axis_1e-16_ohm_m2": 38.2}, "structure": {"cell": {"a": 10.99, "b": 3.971, "c": 8.259, "beta": 100.99}, "sites": [["Y", "2a", 0, 0, 0], ["Y", "4i", 0.3323, 0, 0.3412], ["Ir", "4i", 0.3921, 0, 0.7238], ["Si", "4i", 0.0507, 0, 0.3847], ["Si", "4i", 0.2782, 0, 0.935]], "relaxed_in": "r²SCAN", "starting_structure": "a calculated one from the Alexandria database"}, "ground_state": {"method": "r²SCAN", "program": "dft", "energy_above_hull_meV_per_atom": 46, "magnetic_order": "none"}, "notes_on_the_results": {"notes": ["The plasma frequency is 5.04 eV along b, 3.46 at 18° from [10−1] and 2.22 along [101], with a root mean square of 3.76. On their own k-mesh, these sums have 0.57 states per eV and atom at the Fermi level.", "The resistivity times λ is 9.87 × 10⁻¹⁶ Ω m² along b, 18.8 at 17° from [10−1] and 38.2 along [101], with a harmonic mean of 16.6.", "The remaining notes are on the crystal's structure and ground state.", "Another structure of this formula, one from Alexandria in space group C2/m too but with its atoms arranged differently, lies 7 meV per atom below the crystal."]}, "run_times": {"this_property": ["r²SCAN single point with band energies, 5 runs (9 atoms, 240 k-points): from 9 s (bands at 353 k-points) to 37 s (bands at 907 k-points) on 16 vCPUs, summing to 98 s.", "BoltzTraP2, band interpolation and Boltzmann transport, 3 runs (9 atoms): from 4 s (5 bands, 132 irreducible k-points) to 8 s (5 bands, 907 irreducible k-points) on 4 vCPUs, summing to 17 s.", "Together these used 27 vCPU-minutes."]}}